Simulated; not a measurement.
{"formula": "BeSnSb2", "space_group": "I-42d", "property": "dielectric response", "method": {"name": "r²SCAN perturbation theory for the field, and r²SCAN+rVV10 finite displacements for the vibrations, at 0 K", "program": "dft", "known_error": "In our tests against measurements, in r²SCAN, electronic permittivities of main-group and closed-shell compounds were typically 4% too high (65 crystals), and static ones under 20 were 4% off (85, mostly measured at room temperature)."}, "notes": ["The indices and the reflectance, at normal incidence, hold well below the gap and above the vibrations, and the polarisability is by Clausius and Mossotti's relation. A single permittivity is a mean over directions, and the single index and the reflectance follow from the mean electronic permittivity. The principal indices are listed lowest first, and the birefringence is their spread.", "Tensors have x along a and y in the plane of a and b, and a Born tensor is that of the atom at its site's listed position, with a row for each direction of the field.", "The listed frequencies are harmonic, at Γ and transverse, with each degenerate set given once. Stability away from Γ wasn't calculated.", "The static permittivity is for a cell that keeps its shape, so it leaves out any part from a piezoelectric strain.", "The remaining notes are on the crystal's structure and ground state.", "With spin–orbit coupling a gap in r²SCAN+rVV10 is usually too narrow, so it needn't be nearer the real one than the gap without."], "caution": "Some of these results are doubtful; see the notes after them.", "structure": {"cell": {"a": 6.052, "c": 12.144}, "sites": [["Be", "4a", 0, 0, 0], ["Sn", "4b", 0, 0, 0.5], ["Sb", "8d", 0.1979, 0.25, 0.125]], "relaxed_in": "r²SCAN+rVV10", "starting_structure": "a calculated one, made by putting other elements into a structure from the Materials Project or the Crystallography Open Database and relaxing it with the learned potential PET-OMat"}, "values": {"static_permittivity": 15.0, "electronic_permittivity": 14.0, "ionic_permittivity": 1.0, "refractive_index": 3.74, "principal_refractive_indices": [3.639, 3.79, 3.79], "birefringence": 0.151, "reflectance_below_the_gap": 0.334, "electronic_polarisability_Å3_per_formula_unit": 21.6, "static_permittivity_tensor": [[15.2, 0, 0], [0, 15.2, 0], [0, 0, 14.5]], "electronic_permittivity_tensor": [[14.4, 0, 0], [0, 14.4, 0], [0, 0, 13.2]], "born_charges_e": [{"site": "Be", "mean": 0.61, "tensor": [[0.5, 0.36, 0], [-0.36, 0.5, 0], [0, 0, 0.84]]}, {"site": "Sn", "mean": 1.6, "tensor": [[1.58, -0.47, 0], [0.47, 1.58, 0], [0, 0, 1.65]]}, {"site": "Sb", "mean": -1.11, "tensor": [[-0.85, 0, 0], [0, -1.23, -0.36], [0, -0.67, -1.25]]}], "infrared_active_frequencies_cm-1": [58, 92, 96, 182, 184, 188, 425, 457, 491], "permittivity_that_each_adds": [0.0, 0.31, 0.29, 0.0, 0.06, 0.2, 0.04, 0.04, 0.06], "other_optical_frequencies_cm-1": [87, 136, 136, 155, 181, 488], "highest_polar_longitudinal_frequency_cm-1": 495}, "ground_state": {"method": "r²SCAN+rVV10", "program": "dft", "energy_above_hull_meV_per_atom": 0, "magnetic_order": "none"}, "notes_on_the_results": {"notes": ["Of the 1.00 that the ions add to the mean permittivity, 0.31 comes from the vibration at 92 cm⁻¹ (kinetic energy 71% Sb and 24% Sn), 0.29 from that at 96 cm⁻¹ (87% Sb) and 0.20 from that at 188 cm⁻¹ (58% Sn and 42% Sb). The polar vibrations' mean frequency, weighted by what each adds and taken over inverse squares, is 115 cm⁻¹.", "The lowest optical vibration's kinetic energy is 58% Sb and 41% Sn, and the highest one's 93% Be.", "Spin–orbit coupling closes the gap in r²SCAN+rVV10, so these values, which leave it out, may be far off.", "With so narrow a gap the electronic permittivity can be far off.", "The remaining notes are on the crystal's structure and ground state.", "In r²SCAN+rVV10, a gap as narrow as this crystal's is often half the real one, or less."]}, "run_times": {"this_property": ["r²SCAN+rVV10 finite-difference Γ-point phonons with their ground state (8 atoms, 200 k-points): 3.4 min on 16 vCPUs (AMD EPYC).", "r²SCAN DFPT permittivity and Born charges with their ground state (8 atoms, 200 k-points, 800-point k-mesh for the field's response in a reduced basis): 5.4 min on 16 vCPUs (AMD EPYC).", "Together these used 2.4 vCPU-hours."]}}